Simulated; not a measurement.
{"property": "core-level binding energies and their shifts (XPS)", "surface": "bare W(110)", "species": "SiH3(NiPr2) ((diisopropylamino)silane), adsorbed whole. Its Si is bonded to 3 W of the surface; 3 of its H are each bonded to 1 W of the surface.", "structure_from": "r²SCAN+rVV10 in our DFT code relaxed it, after a search with a learned potential. It's the lowest structure found in which the adsorbate stays whole, but the search also met a lower product of a reaction. In that functional it lies at -3.70 eV from the clean slab and the free adsorbate.", "series": ["Core levels after adsorption of the monoaminosilanes on bare W(110), changing the amino group", "Core levels after adsorption of SiH3(NiPr2) on the close-packed faces of bare metals, changing the metal", "Core levels after adsorption of SiH3(NiPr2) on the metals, nitrides and oxides that meet in selective deposition, changing the surface"], "slab": "The slab was cut from the bulk crystal, with 4 atomic layers. The lowest 2 are held at the bulk's places. Here its cell has 64 W, Si, 17 H, 6 C and N in all, on 1.13 nm², which makes 0.88 of the added species per nm².", "definition": "A binding energy is the energy that takes one electron out of that atom's core shell, with the other electrons relaxed and the nuclei held, as in the main line of an X-ray photoelectron spectrum (XPS). It counts from the Fermi level. For a shift from a gas, the clean face's work function is added. A shift is this line less the other, so that a positive one is a higher binding energy. Its initial-state part is the change in the depth of the shell's Kohn–Sham level without a hole, and its final-state part is the rest, which is negative where the hole is better screened. Satellites, multiplets and vibrations are left out.", "method": "Plane-wave PAW DFT in VASP 6.6.1, in r²SCAN, RPBE and PBEsol, all on that one structure, with a cutoff of 450 eV, real-space projectors, Gaussian smearing of 0.15 eV, a Γ-centred 3×3 mesh, and the Coulomb kernel cut off across the vacuum. The PAW files are W_sv_GW, Si_GW, H, C and N_GW. Each energy is the difference of two self-consistent total energies, with and without the hole (ΔSCF). The hole is spherical and has no spin, and the rest of the core is frozen. The runs have no spin. The electron goes to the Fermi level. Our own classical correction, for a charge and its mirror image with the calculated dipole, takes out the repulsion of the hole's periodic images. Charges are Bader's, from critic2, and count the hole's own. They're only a rough guide to a shift, since a hole makes its atom's basin swell, and the border between two atoms of one element moves easily. So a species' gain of Bader electrons overstates what the hole draws from the slab, most of all where its atom is bonded to the surface. A bond here is a distance within about 0.4 Å of the sum of two covalent radii. For H that is 0.3 Å, but one of the species' that bridges to the surface stays bonded until it's about a fifth further off than in the free molecule.", "scale": "The calculation gives only differences, so each functional is made to match one measured line of each element, which no shift depends on: Si 2p3/2 at 107.1 eV in SiH4 gas (our estimate from the 107.3 eV that Ozaki et al., 2016 give for Si 2p, which we take for the doublet's centre); N 1s at 405.52 eV in NH3 gas (as given by Jana and Herbert, 2023); C 1s at 290.84 eV in CH4 gas (as given by Wang and Chong, 2025); W 4f7/2 at 31.4 eV from the Fermi level in tungsten (as given by the X-Ray Data Booklet).", "known_errors": "Our lab check was on faces of metals, clean and with atoms or small molecules. r²SCAN missed 19 measured shifts of the substrate's own top atoms by 0.07 eV on average, or 20% of their mean size (RPBE by 0.06 eV and PBEsol by 0.06 eV), and by 0.1 at most, and had the right sign in 15 of the 15 of 0.2 eV or more. It missed 34 binding energies by 0.20 eV on average, or 0.05% (RPBE by 0.26 eV and PBEsol by 0.27 eV), and by 0.7 at most. In a change of those from one species or surface to another it missed by 0.29 eV, or 23% of the changes' mean size. That met our own marks. It had no case like this one, with such a species on this sort of substrate, so these values' errors may be larger. On the molecules by which we chose the PAW files, r²SCAN's shifts differed on average from those of all-electron PySCF, whose whole core relaxes, by 0.18 eV for Si (7%; 6 molecules; 0.11 eV in the final-state part alone), 0.04 eV for N (1%; 8 molecules; 0.02 eV in the final-state part alone), 0.05 eV for C (1%; 10 molecules; 0.03 eV in the final-state part alone) and 0.07 eV for W (1%; 4 molecules; 0.03 eV in the final-state part alone). In tests on Al, Cu or Ru, a line moved by 0.02 eV on average and 0.07 at most with the holes twice as far apart, at the same coverage (6 holes, in PBEsol); by 0.01 eV on average and 0.02 at most with a finer k-mesh (6 holes, in PBEsol); by 0.04 eV on average and 0.14 at most with a cutoff of 600 eV and exact projectors (6 holes, in r²SCAN). At the top of a tall species the holes' distance moved one by 0.11 eV. No thicker slab of a metal was tested. No shift of a surface species from a free molecule was checked against measurements, and such a one also has the error of the face's vacuum level. The lines are for this coverage, and include the field of the species in the other cells. In three PBEsol tests outside metals, a quarter of the coverage moved a line by 0.14 to 0.37 eV, or 14 to 27% of the species' change to the vacuum level. A line also depends on its structure: bonds 0.02 Å shorter moved one molecule's Hf 4f by 0.22 eV.", "doubts_on_the_structure": ["It counts as whole, but has 2 Si–H bonds stretched by over 18%, and so has gone part of the way to a reaction."], "substrate": {"about": "Its own lines are of a hole in a supercell of 64 atoms of the bulk crystal, at the slab's calculated lattice. The scales' crystals have lattices of their own, so even a pure metal's line can differ a little from the one that sets its scale.", "binding_energy_eV": {"W 4f7/2": {"r²SCAN": 31.39, "RPBE": 31.39, "PBEsol": 31.39}}, "clean_face's_work_function_eV": {"r²SCAN": 4.92, "RPBE": 4.68, "PBEsol": 4.92}, "work_function_with_the_species_in_r²SCAN_eV": 4.09}, "lines": [{"line": "Si 2p3/2", "atom": "Si1", "which_is": "Si in SiH3(NiPr2), bonded to N and 3 H, and to 3 W of the surface", "atoms_like_it_with_itself": 1, "bond_lengths_ang": {"N": [1.7], "H": [1.7, 1.77, 1.77], "surface W": [2.49, 2.53, 2.67]}, "height_over_the_clean_face's_outermost_heavy_atom_ang": 1.9, "binding_energy_eV": {"r²SCAN": 100.36, "RPBE": 100.38, "PBEsol": 100.38}, "shifts": [{"from": "free SiH3(NiPr2)'s Si bonded to 3 H and N", "eV": {"r²SCAN": -1.14, "RPBE": -1.29, "PBEsol": -1.09}, "initial-state_part_in_r²SCAN_eV": 1.89, "final-state_part_in_r²SCAN_eV": -3.03}], "in_r²SCAN": {"bader_charge_without_and_with_the_hole_e": [1.71, 0.82], "species'_gain_of_bader_electrons_with_the_hole": 1.02, "correction_for_the_hole's_images_already_included_eV": -0.01}}, {"line": "N 1s", "atom": "N2", "which_is": "N in SiH3(NiPr2), bonded to 2 C and Si", "atoms_like_it_with_itself": 1, "bond_lengths_ang": {"C": [1.48, 1.48], "Si": [1.7]}, "height_over_the_clean_face's_outermost_heavy_atom_ang": 3.6, "binding_energy_eV": {"r²SCAN": 397.99, "RPBE": 398.06, "PBEsol": 398.18}, "shifts": [{"from": "free SiH3(NiPr2)'s N bonded to 2 C and Si", "eV": {"r²SCAN": -0.73, "RPBE": -0.85, "PBEsol": -0.71}, "initial-state_part_in_r²SCAN_eV": 1.29, "final-state_part_in_r²SCAN_eV": -2.02}], "in_r²SCAN": {"bader_charge_without_and_with_the_hole_e": [-1.55, -1.33], "species'_gain_of_bader_electrons_with_the_hole": 0.61, "correction_for_the_hole's_images_already_included_eV": -0.13}}, {"line": "C 1s", "atom": "C3", "which_is": "C in SiH3(NiPr2), bonded to H, N and 2 C", "atoms_like_it_with_itself": 2, "bond_lengths_ang": {"H": [1.09], "N": [1.48], "C": [1.53, 1.53]}, "height_over_the_clean_face's_outermost_heavy_atom_ang": 4.2, "doubt": "With a hole in every cell the work function is under 2 eV, so the species probably draws too many electrons. In one such test, putting the holes twice as far apart cut those by 30%, and the line by 0.11 eV. The hole draws much of an electron from the slab, although it lies over 4 Å above the surface. That state may be weak in a spectrum, whose main line would then lie higher.", "binding_energy_eV": {"r²SCAN": 285.76, "RPBE": 285.79, "PBEsol": 285.8}, "shifts": [{"from": "free SiH3(NiPr2)'s C bonded to H, N and 2 C", "eV": {"r²SCAN": -0.68, "RPBE": -0.81, "PBEsol": -0.72}, "initial-state_part_in_r²SCAN_eV": 0.81, "final-state_part_in_r²SCAN_eV": -1.49}], "in_r²SCAN": {"bader_charge_without_and_with_the_hole_e": [0.42, -0.72], "species'_gain_of_bader_electrons_with_the_hole": 0.52, "range_of_the_like_atoms'_initial-state_shifts_from_this_one_eV": [0.0, 0.06], "correction_for_the_hole's_images_already_included_eV": -0.18}}, {"line": "C 1s", "atom": "C4", "which_is": "C in SiH3(NiPr2), bonded to 3 H and C", "atoms_like_it_with_itself": 4, "bond_lengths_ang": {"H": [1.09, 1.09, 1.09], "C": [1.53]}, "height_over_the_clean_face's_outermost_heavy_atom_ang": 5.0, "doubt": "With a hole in every cell the work function is under 2 eV, so the species probably draws too many electrons. In one such test, putting the holes twice as far apart cut those by 30%, and the line by 0.11 eV. The hole draws much of an electron from the slab, although it lies over 4 Å above the surface. That state may be weak in a spectrum, whose main line would then lie higher.", "binding_energy_eV": {"r²SCAN": 284.98, "RPBE": 285.13, "PBEsol": 285.02}, "shifts": [{"from": "free SiH3(NiPr2)'s C bonded to 3 H and C", "eV": {"r²SCAN": -0.41, "RPBE": -0.45, "PBEsol": -0.4}, "initial-state_part_in_r²SCAN_eV": 0.78, "final-state_part_in_r²SCAN_eV": -1.19}], "in_r²SCAN": {"bader_charge_without_and_with_the_hole_e": [0.06, -1.1], "species'_gain_of_bader_electrons_with_the_hole": 0.48, "range_of_the_like_atoms'_initial-state_shifts_from_this_one_eV": [-0.12, 0.01], "correction_for_the_hole's_images_already_included_eV": -0.3}}, {"line": "W 4f7/2", "atom": "W5", "which_is": "surface W bonded to H and 10 W, and to Si of the species", "atoms_like_it_with_itself": 3, "bond_lengths_ang": {"H": [1.81], "W": "2.71 to 3.23", "species Si": [2.53]}, "height_over_the_clean_face's_outermost_heavy_atom_ang": 0.0, "binding_energy_eV": {"r²SCAN": 31.07, "RPBE": 31.09, "PBEsol": 31.09}, "shifts": [{"from": "the substrate's own line", "eV": {"r²SCAN": -0.32, "RPBE": -0.3, "PBEsol": -0.3}, "initial-state_part_in_r²SCAN_eV": -0.24, "final-state_part_in_r²SCAN_eV": -0.08}], "in_r²SCAN": {"bader_charge_without_and_with_the_hole_e": [0.15, -0.48], "range_of_the_like_atoms'_initial-state_shifts_from_this_one_eV": [-0.05, 0.07], "correction_for_the_hole's_images_already_included_eV": 0.0}}], "agreement_of_the_functionals": {"shifts_whose_sign_they_agree_on": 5, "shifts_whose_sign_they_disagree_on": 0, "their_mean_span": "0.11 eV, or 16% of the shifts' mean size"}, "clean_face's_top_atoms'_binding_energies_in_r²SCAN_eV": ["W bonded to 10 W, 0.0 Å deep: 31.16", "W bonded to 14 W, 2.2 Å deep: 31.40"], "structure": {"about": "In Å, with z along the outward normal. The atoms with lines are numbered, and the rest of the species and the slab's nearest atoms follow.", "cell_ang": [[10.951, 0.0, 0.0], [-3.65, 10.325, 0.0], [0.0, 0.0, 23.0]], "atoms": ["Si1 0.00 0.00 0.00", "N2 0.33 -0.14 1.66", "C3 1.46 0.60 2.26", "C4 0.97 1.78 3.10", "W5 -0.64 -1.56 -1.88", "H -1.47 0.99 -0.02", "H -0.84 -1.48 -0.09", "H 0.94 1.49 -0.15", "C 2.40 -0.31 3.04", "C -0.51 -0.93 2.60", "C -1.99 -0.63 2.44", "C -0.23 -2.43 2.51", "H 1.93 -0.75 3.92", "H 2.77 -1.11 2.40", "H 3.26 0.27 3.39", "H 2.03 1.01 1.43", "H 0.37 1.46 3.95", "H 0.36 2.45 2.49", "H 1.82 2.35 3.49", "H -0.22 -0.60 3.60", "H -2.38 -0.96 1.47", "H -2.19 0.44 2.52", "H -2.56 -1.15 3.21", "H 0.83 -2.64 2.62", "H -0.77 -2.96 3.30", "H -0.56 -2.83 1.55", "W 1.23 1.08 -1.87", "W -1.60 1.09 -1.84", "W -1.55 -2.84 -4.10", "W 0.28 -0.23 -4.09", "W 0.30 -4.12 -1.91", "W -3.39 -1.53 -1.93", "W 2.12 -1.52 -1.88", "W 0.27 3.66 -1.92", "W 1.19 -2.81 -4.07", "W -2.45 -0.25 -4.08", "W -2.46 -4.11 -1.92", "W -4.29 1.05 -1.90", "W -2.46 3.65 -1.90", "W -7.92 3.64 -1.93", "W -6.99 1.05 -1.91"]}, "run_times": ["the ground state of a slab in VASP, in PBEsol and then RPBE and then r²SCAN (89 atoms): 3,267 s on 16 vCPUs (Intel Xeon).", "a core hole of a slab in VASP, in PBEsol and then RPBE and then r²SCAN, 5 runs (89 atoms): 4,285 to 10,922 s each on 16 vCPUs (AMD EPYC)."]}